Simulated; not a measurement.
{"formula": "K2EuGeSe5", "space_group": "P2_1/c", "property": "a lanthanide's 4f levels, the gap with them, and whether a valence holds", "method": {"name": "r²SCAN+U on the 4f shell, starting from the crystal as relaxed in r²SCAN+rVV10", "program": "our DFT code", "settings": {"U": 5, "valence": 2}, "run_in": "r²SCAN+U, with Eu²⁺ and U = 5 eV", "in_general": "The crystal is recalculated, unmoved, with U on the 4f electrons, their spins usually parallel, without spin–orbit coupling or multiplets. Gaps are mostly too narrow: at U = 5 eV, EuO gets 0.3 eV in its measured cell, against 0.9 measured (Steeneken, arXiv:1203.6771), and less if relaxed without U. Trivalent ions' 4f levels lie too low against anions' states (empty ones by 1.5–2.5 eV in four oxides), widening Ce³⁺'s gaps. Our DFT code or VASP gives the states and their weights on the 4f shell, and our own scripts steer the shell to its valence and read the levels from those weights.", "caveats": ["The U of 5 eV was chosen here among published values, partly by the measured gaps of the lanthanides' sesquioxides, which may have included this crystal.", "With a divalent lanthanide this gap also depends on the program, since VASP's gaps at the same U were 0.3 to 0.7 eV narrower in tests."]}, "notes": ["4f levels: our DFT code calculated the crystal again in r²SCAN+U, with U − J = 5 eV on Eu's 4f electrons, which are in the valence, without spin–orbit coupling and without moving an atom. It started Eu as Eu²⁺, 4f⁷, with all 4f spins parallel."], "values": {"band_gap_with_the_4f_electrons_by_r²SCAN+U_in_eV": 1.7, "position_of_the_highest_filled_4f_level_by_r²SCAN+U_in_eV": 0.3, "position_of_the_lowest_empty_4f_level_by_r²SCAN+U_in_eV": 10.6, "whether_the_4f_shell_keeps_its_valence_in_r²SCAN+U": true}, "structure": {"cell": {"a": 11.747, "b": 9.885, "c": 8.801, "beta": 90.51}, "sites": [["K", "4e", 0.0417, 0.2042, 0.0223], ["K", "4e", 0.1985, 0.5496, 0.8705], ["Eu", "4e", 0.4844, 0.2283, 0.1029], ["Ge", "4e", 0.2525, 0.0175, 0.7985], ["Se", "4e", 0.0687, 0.5123, 0.1979], ["Se", "4e", 0.2531, 0.6425, 0.5037], ["Se", "4e", 0.2894, 0.2425, 0.8662], ["Se", "4e", 0.4066, 0.537, 0.1355], ["Se", "4e", 0.4181, 0.5649, 0.67]], "relaxed_in": "r²SCAN+rVV10", "starting_structure": "a measured one from the Crystallography Open Database"}, "notes_on_the_results": {"notes": ["The shell keeps that count.", "The highest filled 4f level is centred 0.3 eV above the top of the filled states that are less than half 4f, and the lowest empty one 10.6 eV above that top. The top of the valence band mixes 4f with other states, so the level from which these heights are measured can jump by over 1 eV between like crystals, whose heights shouldn't be compared.", "Band gap with the 4f electrons: 1.70 eV, from states that are 53% 4f to states that are 0% 4f.", "The spin moment on Eu is 6.91 μB, and the net spin moment 7.00 μB per formula unit."]}, "run_times": {"this_calculation": ["Our DFT code, r²SCAN+U ground state and band edges (36 atoms, 8 k-points, spin-polarised): 12 min on 32 vCPUs (AMD EPYC)."]}}